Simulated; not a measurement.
{"formula": "FrAmW2O8", "space_group": "P-1", "property": "relaxed structure and formation energy", "method": {"name": "r²SCAN+U (U = 3 eV on W)", "program": "dft", "known_error": "On oxides and halides with a U in our tests, it missed measured formation enthalpies by 0.03 eV per atom and volumes by 1% on average."}, "notes": ["DFT took every step of the relaxation. No distortion of lower symmetry was looked for, except any that an order of spins or orbitals brings, so the crystal may be unstable against one.", "The values with spin–orbit coupling rest on a further run, with no atom moved and the spins started along c. All the others leave it out.", "The hull is built from a list of measured and predicted phases of these elements, in the same method. Most of those were relaxed by a learned potential and then loosely by DFT, which in a few left the potential's cell as it was.", "The energies of the metals with a U, and of O₂, F₂ and Cl₂, each have a shift that is fitted to measured formation enthalpies.", "The density takes Am's mass number as 243.", "A label such as W1 counts that element's sites, in the structure's order.", "Nearly all the compounds of Am and Fr from which the hull is built are copies of like elements' compounds, so a missing competing phase is likelier than usual.", "A partly filled 5f shell has several states in r²SCAN, and a calculation can end in one that is up to 0.1 eV per atom above the lowest, with another gap and another ranking of the magnetic orders. An order of the 5f electrons can distort a crystal far more here than it really does: in our tests it strained a cubic one by 3.5%. In our tests against measurement, r²SCAN bound trivalent americium too weakly, by about 0.8 eV for each Am atom, and tetravalent by 0.4. So it can make americium divalent where it really isn't.", "The moments on americium are the spins alone, without the orbital moment. In trivalent americium, the usual kind, the orbital moment cancels the spin, so americium may really have no moment.", "Francium and americium have no stable isotopes, so this crystal is radioactive.", "The formation energy isn't corrected for spin–orbit coupling.", "With spin–orbit coupling a gap in r²SCAN+U is usually too narrow, so it needn't be nearer the real one than the gap without.", "r²SCAN+U can choose the wrong magnetic order, or give one to a crystal that really has none."], "caution": "Some of these results are doubtful; see the notes after them.", "values": {"formation_energy_eV_per_atom": -2.534, "energy_above_hull_meV_per_atom": 15, "band_gap_eV": 0.61, "gap_is_direct": true, "least_direct_gap_eV": 0.61, "density_g_per_cm3": 9.14, "volume_Å3_per_atom": 14.57, "magnetic_order": "ferromagnetic", "kind_of_order_is_decided_in_this_method": false, "net_moment_μB_per_formula_unit": 6.0, "band_gap_with_spin_orbit_eV": 0.46, "dimensions_of_bonding": 3, "is_polar": false, "nearest_neighbours_Å": {"W–O": 1.78, "Am–O": 2.35, "Fr–O": 3.0}, "neighbours": {"Fr": "12 O at 3.00 to 3.50 Å [1 more O at 3.88 Å]", "Am": "8 O (7 at 2.35 to 2.65 and 1 at 3.10 Å)", "W1": "6 O (5 at 1.78 to 2.05 and 1 at 2.32 Å) [WO₆ octahedron, uneven bonds, angles 74 to 103°]", "W2": "6 O at 1.78 to 2.30 Å [WO₆ octahedron, uneven bonds, angles 73 to 104°]", "O1 and O3": "1 W at 1.79 to 1.81 Å, 1 Am at 2.35 to 2.42 Å and 2 Fr (1 at 3.04 to 3.07 and 1 at 3.49 to 3.50 Å)", "O2": "1 W at 1.81 Å, 2 Am at 2.47 and 3.10 Å and 1 Fr at 3.09 Å", "O4 and O6": "2 W (1 at 1.78 and 1 at 2.30 to 2.32 Å) (139 to 140° apart) and 2 Fr at 3.00 to 3.08 Å", "O5 and O8": "2 W at 1.95 to 2.10 Å (106 to 107° apart), 1 Am at 2.40 to 2.42 Å and 1 Fr at 3.16 to 3.20 Å", "O7": "1 W at 1.86 Å, 2 Am at 2.46 and 2.65 Å and 1 Fr at 3.18 Å"}, "shortest_distances_of_other_pairs_Å": {"W–W": 3.26, "Am–W": 3.62, "Fr–Am": 3.83, "Fr–W": 3.83, "Am–Am": 3.98}, "lowest_mixture_of_other_formulas": [{"formula": "Fr6W11O36", "space_group": "R-3c", "share_of_atoms": 0.552, "formation_energy_eV_per_atom": -2.301, "structure_is_by_analogy": true}, {"formula": "Am2WO6", "space_group": "C2/c", "share_of_atoms": 0.375, "formation_energy_eV_per_atom": -2.968, "structure_is_by_analogy": true}, {"formula": "Fr2WO4", "space_group": "Pnma", "share_of_atoms": 0.073, "formation_energy_eV_per_atom": -2.27, "structure_is_by_analogy": true}], "energy_above_that_mixture_meV_per_atom": 15}, "structure": {"cell": {"a": 7.63, "b": 7.681, "c": 7.814, "alpha": 62.73, "beta": 89.45, "gamma": 62.63}, "sites": [["Fr", "2i", 0.2019, 0.2456, 0.3102], ["Am", "2i", 0.2408, 0.741, 0.2892], ["W", "2i", 0.3039, 0.7243, 0.8171], ["W", "2i", 0.3098, 0.2224, 0.8111], ["O", "2i", 0.0571, 0.2964, 0.7182], ["O", "2i", 0.0616, 0.8705, 0.8657], ["O", "2i", 0.229, 0.7853, 0.5684], ["O", "2i", 0.2504, 0.4289, 0.8816], ["O", "2i", 0.3708, 0.9723, 0.0799], ["O", "2i", 0.3795, 0.9283, 0.7594], ["O", "2i", 0.3878, 0.3564, 0.5835], ["O", "2i", 0.4115, 0.5369, 0.1211]], "relaxed_in": "r²SCAN+U (U = 3 eV on W)", "before_relaxation": {"source": "a guess, made by putting other elements into another crystal's structure, with its cell estimated from like compounds, by learned potentials and a fit to DFT's volumes", "space_group": "C2/c", "cell": {"a": 10.875, "b": 10.738, "c": 7.743, "beta": 130.36}, "sites": [["Fr", "4e", 0, 0.1982, 0.25], ["Am", "4e", 0, 0.7756, 0.25], ["W", "8f", 0.191, 0.4941, 0.7177], ["O", "8f", 0.0205, 0.3925, 0.9687], ["O", "8f", 0.1366, 0.0811, 0.6993], ["O", "8f", 0.1835, 0.4372, 0.435], ["O", "8f", 0.2227, 0.1554, 0.1313]]}}, "notes_on_the_results": {"notes": ["The crystal's relaxation began in space group C2/c with 24 atoms in the primitive cell, and didn't keep that symmetry.", "Through its 8 O, Am shares edges with 2 Am and 2 W, and corners with 6 W. Through its 6 O, each W shares edges with 1 Am and 1 W, and corners with 3 Am and 2 W (W–O–W 139 to 140°). That count leaves out Fr.", "The formation energy is relative to bcc Fr (a calculated form, as the solid has never been made), distorted double hcp Am (antiferromagnetic in r²SCAN, unlike the real metal), W's fitted energy and O₂'s fitted energy.", "Another structure of this formula, one built by analogy with a form of CsSmW₂O₈, in space group C2/c, lies 2 meV per atom above the crystal, which counts as a tie, and has nearly the same volume.", "The magnetic order is undecided, since the lowest states are too close to rank with confidence.", "The gap depends on the order: in r²SCAN+U and on the same k-points, another state, with opposed spins and no net moment, has a gap that is 0.15 eV wider.", "Occupations of the d shells' natural orbitals, out of 1 for each spin, with U = 3 eV on W: W2, majority 0.39, 0.38, 0.36, 0.35, 0.34 and minority 0.39, 0.38, 0.35, 0.34, 0.33; W1, majority 0.39, 0.38, 0.36, 0.35, 0.34 and minority 0.39, 0.38, 0.35, 0.34, 0.33.", "The band gap is direct, at the zone-boundary point k = (0.5, 0.5, 0). Both edges of the gap belong to the majority spin. The valence bands are as high at a point near k = (0.14, 0.1, 0.14), to within 0.01 eV. r²SCAN puts the filled 5f levels of americium too high and the empty ones too low, so the real gap may be much wider than r²SCAN's, as it was by 1.5 to 2 eV in our tests of three dioxides. Here k is in the reciprocal axes of the conventional cell.", "Spin–orbit coupling changes the gap by at most a third, and on average narrows the direct gaps by under a third of the least one, so the bands are taken not to be inverted by it."]}, "run_times": {"relaxation_and_ground_state": ["r²SCAN+U single point (24 atoms, 3×3×3 k-mesh, spin-polarised): 78 s on 4 vCPUs (Intel Xeon).", "r²SCAN+U single point, 20 runs (spin-polarised): from 27 s (24 atoms, 36 k-points, light settings) to 17 min (48 atoms, 64 k-points) on 16 vCPUs, summing to 65 min.", "r²SCAN+U relaxation, 2 runs (spin-polarised): 9.2 min (24 atoms, 60 k-points, 13 steps) and 29 min (48 atoms, 32 k-points, 12 steps) on 16 vCPUs (Intel Xeon).", "r²SCAN+U single point with band energies, 3 runs (24 atoms, spin-polarised): from 93 s (48 k-points, bands at 18 k-points) to 4.8 min (5×5×5 k-mesh, bands at 54 k-points) on 16 vCPUs (Intel Xeon), summing to 10 min.", "r²SCAN+U+SOC single point with band energies, 2 runs (24 atoms, 48 k-points): 9.4 min (bands at 18 k-points) and 42 min (with a search for the band edges over many further k-points) on 16 vCPUs (Intel Xeon).", "Together these used 44 vCPU-hours."]}}